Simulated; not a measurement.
{"formula": "AlF3", "space_group": "R-3c", "property": "a dopant's or impurity's charge states, levels and formation energy", "of": {"defect": "K on Al's site"}, "series": ["Guests on Al's site in AlF3 (R-3c)", "K on Al's site in different crystals"], "results": {"r²SCAN": {"method": {"name": "r²SCAN supercell at one k-point, searched from several starting structures in PBEsol, corrected for its size, and set against HSE06's band edges", "program": "VASP 6.6.1 for the supercells and the alignment of the band edges, and our DFT code for the host's permittivities, gap in HSE06 and competing phases, with our own scripts for the search, the relaxations and the size correction", "known_error": "As it's run here, against 16 measured levels of s and p elements on a site (12 in Si or Ge), this method was 0.09 eV off on average, or 7% of the gap (34% at worst), where guessing mid-gap is 31% off. That passed our mark. It gave no value for 2 more. The tests of the method as it's run here weren't blind: the calculation, and our rules for which values count, were refined after results on those cases had been seen, though nothing was fitted to them. Formation energies were checked only for 8 interstitial 3d metals in Si, and were 0.43 eV (16%) from measured ones on average, and mostly too low.", "formation_energies": "They are VASP's, and aren't shifted to our DFT code's, since no repeat in that code gave one. Only one of the host's elements is set by our DFT code's formation energy of the host. VASP's PAW files here are lighter, and on 247 binary compounds such files' formation energies differed from our DFT code's by 2% on average, but by up to 0.6 eV an ion in oxides."}, "values": {"stable_charges": null, "transition_levels": null, "formation_energy_with_fermi_level_at_valence_band_top_eV": null, "formation_energy_with_fermi_level_in_mid_gap_eV": null}}, "HSE06": {"method": {"name": "HSE06 supercell at one k-point, with the atoms relaxed from where r²SCAN left them after a search in PBEsol, and also from where the other hybrid did, and corrected for its size", "program": "Our DFT code, after the semilocal runs in VASP 6.6.1, with our own scripts for the search, the relaxations and the size correction", "known_error": "As it's run here, against 18 measured levels of s and p elements on a site (13 in Si or Ge), this method was 0.08 eV off on average, or 9% of the gap (36% at worst), and mostly too high, where guessing mid-gap is 32% off. That passed our mark. The tests of the method as it's run here weren't blind: the calculation, and our rules for which values count, were refined after results on those cases had been seen, though nothing was fitted to them."}, "values": {"stable_charges": null, "transition_levels": null}}, "DD-RSH-CAM": {"method": {"name": "DD-RSH-CAM supercell at one k-point, with the atoms relaxed from where r²SCAN left them after a search in PBEsol, and also from where the other hybrid did, and corrected for its size", "program": "Our DFT code, after the semilocal runs in VASP 6.6.1, with our own scripts for the search, the relaxations and the size correction", "known_error": "As it's run here, against 16 measured levels of s and p elements on a site (13 in Si or Ge), this method was 0.10 eV off on average, or 10% of the gap (42% at worst), and mostly too high, where guessing mid-gap is 31% off. That passed our mark. It gave no value for 2 more. The tests of the method as it's run here weren't blind: the calculation, and our rules for which values count, were refined after results on those cases had been seen, though nothing was fitted to them."}, "values": {"stable_charges": null, "transition_levels": null}}}, "explaining_quantities": {"about": "These are for the first supercell, and the charges that came out stable, except those whose energy is only an estimate. Each functional relaxes from the last one's structure, and stops once it's predicted to gain under 8 meV more (16 in r²SCAN, after its first step), so distances may be a few hundredths of an Å off its own minimum, or still the last one's. One k-point can split bonds that should be equal, by as much as 6% for a soft centre in a narrow gap, and so a splitting of that size doesn't show a real distortion. A guest's move off its site may be false too. Orbitals are Kohn–Sham ones at the supercell's one k-point, which misses the band edges, and count from that functional's own valence-band top with no correction for the cell's charge, so they aren't transition levels. The nearest atoms needn't all be bonded.", "host_band_edges_on_r²SCAN's_structure_with_the_mean_potentials_aligned": {"r²SCAN": {"valence_band_top_eV": 0.0, "conduction_band_bottom_eV": 9.08}, "HSE06": {"valence_band_top_eV": -1.18, "conduction_band_bottom_eV": 9.34}}, "r²SCAN": {"moments_and_shares": "within VASP's atomic spheres", "nearest_atoms_of_the_replaced_atom_Å": {"F": [1.8, 1.8, 1.8, 1.8, 1.8, 1.8]}, "by_charge": {"+4": {"is_settled": false, "nearest_atoms_Å": {"F": [2.41, 2.51, 2.53, 2.53, 2.58, 2.66, 2.67, 2.67, 2.7, 2.71, 2.88, 2.96]}, "guest_off_its_site_Å": 2.46, "largest_move_of_a_host_atom_Å": 1.94, "the_cell's_moment_μB": 0, "highest_filled_orbital": {"eV": 0.21, "percent_on_the_guest": 0}, "lowest_empty_orbital": {"eV": 2.8, "percent_on_the_guest": 0}}, "-1": {"is_settled": false, "nearest_atoms_Å": {"F": [2.27, 2.28, 2.29, 2.29, 2.33]}, "guest_off_its_site_Å": 0.22, "largest_move_of_a_host_atom_Å": 0.89, "percent_of_the_trapped_carrier_on_the_guest": 4}, "-2": {"is_settled": false, "nearest_atoms_Å": {"F": [2.3, 2.3, 2.3, 2.3, 2.3, 2.3]}, "guest_off_its_site_Å": 0.01, "largest_move_of_a_host_atom_Å": 0.61, "the_cell's_moment_μB": 0, "highest_filled_orbital": {"eV": 1.61, "percent_on_the_guest": 6}, "lowest_empty_orbital": {"eV": 10.05, "percent_on_the_guest": 2}}}}, "HSE06": {"moments_and_shares": "Hirshfeld's and Voronoi's, in our DFT code", "nearest_atoms_of_the_replaced_atom_Å": {"F": [1.8, 1.8, 1.8, 1.8, 1.8, 1.8]}, "by_charge": {"+4": {"is_settled": false, "nearest_atoms_Å": {"F": [2.41, 2.52, 2.53, 2.55, 2.59, 2.65, 2.67, 2.69, 2.72, 2.76, 2.87]}, "guest_off_its_site_Å": 2.47, "largest_move_of_a_host_atom_Å": 1.91, "the_cell's_moment_μB": 0, "highest_filled_orbital": {"eV": 0.23, "percent_on_the_guest": 0}, "lowest_empty_orbital": {"eV": 6.0, "percent_on_the_guest": 0}}, "+1": {"is_settled": false, "nearest_atoms_Å": {"F": [2.22, 2.38, 2.43, 2.51, 2.73, 2.77]}, "guest_off_its_site_Å": 1.06, "largest_move_of_a_host_atom_Å": 2.12, "the_cell's_moment_μB": 3, "moment_on_the_guest_μB": 0.0, "highest_filled_orbital": {"eV": 1.11, "percent_on_the_guest": 2}, "lowest_empty_orbital": {"eV": 3.61, "percent_on_the_guest": 0}}, "0": {"is_settled": false, "nearest_atoms_Å": {"F": [2.27, 2.28, 2.32, 2.32, 2.36, 2.38]}, "guest_off_its_site_Å": 0.25, "largest_move_of_a_host_atom_Å": 0.89, "the_cell's_moment_μB": 2, "moment_on_the_guest_μB": 0.03, "highest_filled_orbital": {"eV": 1.57, "percent_on_the_guest": 4}, "lowest_empty_orbital": {"eV": 3.32, "percent_on_the_guest": 2}}, "-1": {"is_settled": false, "nearest_atoms_Å": {"F": [2.25, 2.27, 2.28, 2.3]}, "guest_off_its_site_Å": 0.23, "largest_move_of_a_host_atom_Å": 0.91, "the_cell's_moment_μB": 1, "moment_on_the_guest_μB": 0.02, "highest_filled_orbital": {"eV": 1.57, "percent_on_the_guest": 5}, "lowest_empty_orbital": {"eV": 3.21, "percent_on_the_guest": 2}}, "-2": {"is_settled": false, "nearest_atoms_Å": {"F": [2.27, 2.27, 2.27, 2.28, 2.28, 2.28]}, "guest_off_its_site_Å": 0.01, "largest_move_of_a_host_atom_Å": 0.59, "the_cell's_moment_μB": 0, "highest_filled_orbital": {"eV": 1.61, "percent_on_the_guest": 6}, "lowest_empty_orbital": {"eV": 11.49, "percent_on_the_guest": 0}}}}, "DD-RSH-CAM": {"moments_and_shares": "Hirshfeld's and Voronoi's, in our DFT code", "nearest_atoms_of_the_replaced_atom_Å": {"F": [1.77, 1.77, 1.77, 1.77, 1.77, 1.77]}, "by_charge": {"+4": {"is_settled": false, "nearest_atoms_Å": {"F": [2.44, 2.57, 2.58, 2.59, 2.6, 2.77, 2.77, 2.81, 2.86, 2.88]}, "guest_off_its_site_Å": 2.61, "largest_move_of_a_host_atom_Å": 1.83, "the_cell's_moment_μB": 0, "highest_filled_orbital": {"eV": 0.18, "percent_on_the_guest": 0}, "lowest_empty_orbital": {"eV": 13.0, "percent_on_the_guest": 0}}, "+3": {"is_settled": false, "nearest_atoms_Å": {"F": [2.49, 2.53, 2.55, 2.56, 2.67, 2.7, 2.72, 2.86, 2.97]}, "guest_off_its_site_Å": 1.13, "largest_move_of_a_host_atom_Å": 1.98, "the_cell's_moment_μB": 5, "moment_on_the_guest_μB": 0.01, "highest_filled_orbital": {"eV": 0.82, "percent_on_the_guest": 0}, "lowest_empty_orbital": {"eV": 9.41, "percent_on_the_guest": 0}}, "+2": {"is_settled": false, "nearest_atoms_Å": {"F": [2.35, 2.36, 2.39, 2.47, 2.54, 2.65, 2.73, 2.75], "Al": [2.75]}, "guest_off_its_site_Å": 1.13, "largest_move_of_a_host_atom_Å": 2.17, "the_cell's_moment_μB": 4, "moment_on_the_guest_μB": 0.02, "highest_filled_orbital": {"eV": 0.81, "percent_on_the_guest": 0}, "lowest_empty_orbital": {"eV": 8.99, "percent_on_the_guest": 0}}, "+1": {"is_settled": false, "nearest_atoms_Å": {"F": [2.23, 2.33, 2.42, 2.53, 2.66, 2.72], "Al": [2.74]}, "guest_off_its_site_Å": 1.11, "largest_move_of_a_host_atom_Å": 2.19, "the_cell's_moment_μB": 3, "moment_on_the_guest_μB": 0.0, "highest_filled_orbital": {"eV": 1.29, "percent_on_the_guest": 1}, "lowest_empty_orbital": {"eV": 9.21, "percent_on_the_guest": 0}}, "-1": {"is_settled": false, "nearest_atoms_Å": {"F": [2.24, 2.24, 2.24, 2.27, 2.27, 2.33]}, "guest_off_its_site_Å": 0.06, "largest_move_of_a_host_atom_Å": 0.92, "the_cell's_moment_μB": 1, "moment_on_the_guest_μB": 0.02, "highest_filled_orbital": {"eV": 1.61, "percent_on_the_guest": 6}, "lowest_empty_orbital": {"eV": 9.43, "percent_on_the_guest": 3}}, "-2": {"is_settled": false, "nearest_atoms_Å": {"F": [2.27, 2.27, 2.27, 2.27, 2.27, 2.27]}, "guest_off_its_site_Å": 0.01, "largest_move_of_a_host_atom_Å": 0.65, "the_cell's_moment_μB": 0, "highest_filled_orbital": {"eV": 1.72, "percent_on_the_guest": 8}, "lowest_empty_orbital": {"eV": 16.56, "percent_on_the_guest": 0}}}}}, "structure": {"host": {"relaxed_in": "r²SCAN", "relaxed_by": "our DFT code", "cell": {"a": 4.884, "c": 12.484}, "sites": [["Al", "6b", 0, 0, 0], ["F", "18e", 0.4135, 0, 0.25]], "starting_structure": "a measured one from the Crystallography Open Database"}, "defect_in_r²SCAN": {"supercell_vectors_Å": [[-4.884, -8.459, 0.0], [-9.768, 0.0, 0.0], [-4.884, -2.82, -8.323]], "the_16_nearest_atoms_from_the_guest_by_charge_Å": {"+4, not settled": [["F", 1.58, -1.81, 0.13], ["F", 0.15, 1.48, -2.02], ["F", 0.16, -1.3, 2.16], ["F", 1.59, 1.97, 0.03], ["F", -0.57, 1.24, 2.19], ["F", -0.85, 2.52, 0.11], ["F", -1.96, 0.63, -1.7], ["F", 1.77, -0.38, -1.97], ["F", -0.37, -1.62, -2.12], ["F", -2.13, -1.65, 0.31], ["F", 1.87, 0.54, 2.12], ["F", -1.2, -2.7, 0.11], ["Al", -2.01, 1.85, 1.27], ["Al", 0.76, -2.8, 1.39], ["Al", 0.62, 3.03, -1.02], ["F", 3.25, 0.09, 0.07]], "-1, not settled": [["F", 1.17, -1.62, 1.08], ["F", 1.03, 1.73, 1.06], ["F", -0.86, 1.58, -1.41], ["F", -0.67, -1.65, -1.44], ["F", 1.9, 0.11, -1.35], ["F", -1.88, 0.09, 1.38], ["F", -1.81, -2.72, 0.77], ["F", -3.23, 0.37, -1.1], ["F", -1.21, 3.13, 0.83], ["F", -0.87, -1.75, 2.87], ["Al", -2.41, -1.59, 1.96], ["Al", 0.23, 2.91, 1.95], ["F", -0.85, 1.76, 2.94], ["Al", -2.31, 1.48, -2.27], ["Al", 2.61, -1.49, 1.95], ["F", 2.15, 0.03, 2.88]], "-2, not settled": [["F", -1.93, -0.06, 1.25], ["F", 0.92, 1.7, 1.25], ["F", 1.92, 0.06, -1.26], ["F", -1.01, 1.63, -1.26], ["F", 1.03, -1.64, 1.24], ["F", -0.9, -1.7, -1.26], ["Al", -2.5, -1.39, 2.1], ["F", -1.38, 3.12, 0.99], ["Al", 0.06, 2.87, 2.1], ["F", -2.01, -2.76, 0.99], ["Al", -2.45, 1.48, -2.12], ["Al", 2.46, -1.48, 2.1], ["Al", 2.51, 1.39, -2.11], ["F", -3.4, 0.36, -1.01], ["F", 2.02, 2.76, -1.0], ["Al", -0.05, -2.87, -2.11]]}}}, "notes": {"on all the methods": ["Charges from +4 to −2 were calculated, in a supercell of 64 atoms whose images lie 9.8 Å apart. There, at one mean-value k-point, away from Γ, VASP relaxed 41 defect structures with PBEsol, and then, with r²SCAN, the best at each charge that the defect held. A relaxation stops, often at its first step in the second functional, once it is predicted to gain under 4 meV more in the first or 8 meV in the second (16 after its first step), and that gain is counted. One that runs out of steps may have up to 50 meV left. The size correction (after Kumagai and Oba) uses a static permittivity of 4.7 to 5.0 by axis.", "At a charge of +3 and 0 at least one starting structure didn't settle, or moved atoms too far out for this cell, and is left out.", "Only the nearest neighbours are listed, so longer bonds may be left out.", "Every value leaves out spin–orbit coupling, which in r²SCAN hardly changes the host's gap.", "The host was relaxed with its symmetry kept. On a coarser k-mesh that both codes took, VASP's gap with the supercell's PAW files differs from our DFT code's in HSE06 by −0.041 eV (−0.4%), and in DD-RSH-CAM by −0.172 eV (−1.1%). The conduction-band bottom is set by our DFT code's gap, so depths below it from VASP's cells would change by as much against VASP's own.", "DD-RSH-CAM's share of exact exchange comes from the electronic permittivity in r²SCAN, and wasn't made self-consistent. Fitted to the screening in the random-phase approximation on r²SCAN's bands, its inverse range is 1.55 Å⁻¹.", "The search can miss a lower structure. In the quickest 59 settled defects of a random sample, twelve further random starting structures at each charge that they held lowered the least energy at some Fermi level by over 0.1 eV in 8, in r²SCAN's first supercell, and by up to 1.3 eV (26% of that gap). This record's search had no such random structures.", "To scale any error here, 0.1 eV is 0.95% of this crystal's gap in HSE06. The tests and other runs of ours that the methods' notes cite mostly used earlier builds of the programs."], "on r²SCAN": ["The band edges are HSE06's, by our DFT code, 10.5 eV apart, with the top placed by VASP. Aligned by the mean electrostatic potential, HSE06's valence-band top lies 1.18 eV below r²SCAN's, and its conduction-band bottom 0.26 eV above r²SCAN's, whose gap is 9.08 eV with the supercell's settings. Unless it is said below, a deep level stays put while those edges move, so its depth changes by that edge's shift.", "The defect's levels aren't settled, since at a charge of 0 and −1 a run didn't finish or didn't settle.", "The study goes on without counting those runs of the defect, so none of the numbers below is settled. As the Fermi level rises through the gap, the defect's charge goes from +4 to −1, then −2. (+4/−1) isn't settled: at a charge of +3, its electron might trap itself in so polar a crystal, and no distortion that would trap it was calculated. That comes from the closed shell's own orbital, counted from the band edge, which avoids the self-interaction that spreads such a carrier. This level moves with that edge, so HSE06's shift is no part of its depth.", "At a charge of −2, it has 6 F at 2.30 Å, where Al had 6 F at 1.80 Å. At a charge of +4, it has 11 F at 2.41 to 2.88 Å, where Al had 6 F at 1.80 Å (of which 3 F are now 2.96 to 3.51 Å away), and lies 2.5 Å off the site, and one F atom has moved 1.9 Å off its site, and two F have formed a bond of 1.41 Å. At a charge of −1 the defect has the trapped hole. It is shared by two F, which close from 2.35 to 1.91 Å and hold 62% and 33% of its orbital.", "Where the energy is below zero, the defect would form until it had moved the Fermi level.", "At a charge of −1 the defect can capture an electron from the conduction-band bottom, which frees 5.49 eV. Its luminescence isn't settled, since its levels aren't, so these numbers are only for information. The atoms then move, by 3.0 amu^½ Å in mass-weighted distance, and give 2.29 eV to phonons, so the emission peaks at 3.21 eV. Of that relaxation, 0.53 eV is the correction for the cell's size, mostly for the ions' polarisation beyond it. The motion and its forces are only those within the cell. By the forces that set off that motion, the phonons' mean energy is 72 meV, and so the Huang–Rhys factor is 32. That makes the band 0.96 eV wide at half its height in the cold, and 1.02 eV at 300 K. The two states' parabolas cross 1.1 eV up, which is the classical barrier to capture without light. Any error in HSE06's gap passes into these energies.", "These further numbers aren't settled. States at a charge of +3, +2, +1 and 0 aren't counted, since this method can't put a further, loosely held hole on the same footing as the trapped first one. If they are counted, then by r²SCAN's own states, at +4, +3, +2, +1, 0 and −2, without the trapped one, (+3/+2) lies 0.24 eV inside the valence band, (+4/+2) lies 0.11 eV above the valence-band top, the metastable (+4/+3) lies 0.46 eV above the valence-band top, (+2/+1) lies 0.69 eV above the valence-band top, (+1/0) lies 1.91 eV above the valence-band top and (0/−2) lies 3.14 eV above the valence-band top.", "The chemical potentials rest on energies at 0 K in r²SCAN, by our DFT code, of the elements, the host and any competing phases, each relaxed within its symmetry and searched for lower magnetic states in small cells. Those phases were picked from lists of known and predicted crystals by earlier calculations and learned potentials' estimates, so one may have been missed. Unmeasured cells that seem to be only the host with a little of the guest weren't counted.", "At a charge of +4 it has moved so far that it is really an interstitial beside a vacancy.", "This K has no valence electron left to give once the defect's charge is −2, so at +4 the further holes are on the host's atoms."], "on HSE06": ["The defect's levels aren't settled, since at a charge of 0 and −1 a run didn't finish or didn't settle. The study goes on without counting those runs of the defect, so none of the numbers below is settled.", "Our DFT code then relaxed the perfect cell and 13 of the defect's structures in HSE06, on the same lattice. The perfect cell's atoms moved by up to 0.01 Å, which gained 0.02 eV, and the defect's structures were given the same moves beforehand. The valence-band top and the gap of 10.54 eV are HSE06's by our DFT code for the crystal's own cell, whose atoms were relaxed likewise, but on a k-mesh and with its symmetry kept. That widened the gap by 0.03 eV.", "At each structure's end our DFT code searched for a lower electronic state, with the net spin free. The atoms were held in that search, so it can miss a state that is lower only once they have moved. For the states that count it found none more than 0.03 eV lower.", "At a charge of +4 the defect was also relaxed from the structure and spin that it has in DD-RSH-CAM, which gave no clearly lower state that it holds tightly. At a charge of +3 the defect was also relaxed from the structure and spin that it has in DD-RSH-CAM, which gave the state that counts, whose gain on relaxing is from there. At a charge of +2 the defect was also relaxed from the structure and spin that it has in DD-RSH-CAM, which gave no clearly lower state that it holds tightly. At a charge of +1 the defect was also relaxed from the structure and spin that it has in DD-RSH-CAM, which gave no clearly lower state that it holds tightly. At a charge of 0 the defect was also relaxed from the structure and spin that it has in DD-RSH-CAM, which gave the state that counts, whose gain on relaxing is from there. At a charge of −1 the defect was also relaxed from the structure and spin that it has in DD-RSH-CAM, which gave no clearly lower state that it holds tightly.", "As the Fermi level rises through the gap, the defect's charge goes from +4 to +1, then 0, then −1, then −2. (+4/+1) isn't settled: at a charge of +2, a further electron may well be held like the one before it, but this method can't show by how much.", "That study's energy at a charge of −1 isn't plain r²SCAN's, whose self-interaction tends to spread a carrier. The trapped hole's energy is taken from its orbital, as calculated in the same structure without that carrier.", "At a charge of −2, it has 6 F at 2.28 Å, where Al had 6 F at 1.80 Å. At a charge of 0, with two unpaired electrons and 94% of the atoms' spin on four F, it has 6 F at 2.27 to 2.38 Å, where Al had 6 F at 1.80 Å, and 2 F atoms have moved 0.9 Å away from the defect's site. At a charge of +1, with three unpaired electrons and 95% of the atoms' spin on five F, it has 5 F at 2.22 to 2.51 Å, where Al had 6 F at 1.80 Å (of which 1 F is now 2.73 Å away), and lies 1.1 Å off the site, and one F atom has moved 2.1 Å off its site. At a charge of +4, it has 11 F at 2.41 to 2.87 Å, where Al had 6 F at 1.80 Å (of which 3 F are now 3.01 to 3.52 Å away), and lies 2.5 Å off the site, and one F atom has moved 1.9 Å off its site, and two F have formed a bond of 1.37 Å.", "The defect's own relaxation in HSE06 gained 0.14 eV at +4, 0.85 eV at +3, 0.32 eV at +1, 0.78 eV at 0, 0.02 eV at −1 and 0.01 eV at −2. Methods can differ by half an eV or more on such a carrier, even on one structure.", "At a charge of −1 the defect can capture an electron from the conduction-band bottom, which frees 7.50 eV. Its luminescence isn't settled, since its levels aren't, so these numbers are only for information. Of that relaxation, 0.48 eV is the correction for the cell's size, mostly for the ions' polarisation beyond it. The motion and its forces are only those within the cell. By the forces that set off that motion, the phonons' mean energy is 72 meV, and so the Huang–Rhys factor is 34. That makes the band 0.99 eV wide at half its height in the cold, and 1.06 eV at 300 K. The two states' parabolas cross 2.5 eV up, which is the classical barrier to capture without light. Any error in HSE06's gap passes into these energies.", "These further numbers aren't settled. States at a charge of +3, +2 and 0 aren't counted, since a carrier is held only weakly or loosely, and a distortion that wasn't calculated might trap it. If they are counted, then by HSE06's own states, at +4, +3, +2, +1, 0, −1 and −2, (+3/+2) lies 0.36 eV inside the valence band, (+4/+1) lies 0.69 eV above the valence-band top, the uncounted state at a charge of 0 misses being stable by 0.58 eV, the uncounted state at a charge of +2 misses being stable by 0.10 eV and the uncounted state at a charge of +3 misses being stable by 1.15 eV.", "At a charge of +4 it has moved so far that it is really an interstitial beside a vacancy.", "This K has no valence electron left to give once the defect's charge is −2, so at +4 the further holes are on the host's atoms."], "on DD-RSH-CAM": ["The defect's levels aren't settled, since at a charge of 0 and −1 a run didn't finish or didn't settle. The study goes on without counting those runs of the defect, so none of the numbers below is settled.", "Our DFT code then relaxed the perfect cell and ten of the defect's structures in DD-RSH-CAM, on the same lattice. The perfect cell's atoms moved by up to 0.14 Å, which gained 0.98 eV, and the defect's structures were given the same moves beforehand. The valence-band top and the gap of 15.53 eV are DD-RSH-CAM's by our DFT code for the crystal's own cell, whose atoms were relaxed likewise, but on a k-mesh and with its symmetry kept. That widened the gap by 0.12 eV. DD-RSH-CAM's share of exact exchange falls from 100% at short range to 51% at long range, which is the inverse of the crystal's electronic permittivity, and is half way between at 0.3 Å.", "At each structure's end our DFT code searched for a lower electronic state, with the net spin free. The atoms were held in that search, so it can miss a state that is lower only once they have moved. For the states that count it found none more than 0.03 eV lower.", "At a charge of +4 the defect was also relaxed from the structure and spin that it has in HSE06, which gave no clearly lower state that it holds tightly. At a charge of +1 the defect was also relaxed from the structure and spin that it has in HSE06, which gave no clearly lower state that it holds tightly. At a charge of −1 the defect was also relaxed from the structure and spin that it has in HSE06, which gave no clearly lower state that it holds tightly.", "That puts (−1/−2) 5.49 eV below HSE06's conduction-band bottom. That study's energy at a charge of −1 isn't plain r²SCAN's, whose self-interaction tends to spread a carrier. The trapped hole's energy is taken from its orbital, as calculated in the same structure without that carrier.", "At a charge of −2, it has 6 F at 2.27 Å, where Al had 6 F at 1.77 Å. At a charge of −1, with one unpaired electron and 90% of the atoms' spin on one F, it has 6 F at 2.24 to 2.33 Å, where Al had 6 F at 1.77 Å, and one F atom has moved 0.9 Å off its site. At a charge of +1, with three unpaired electrons and 94% of the atoms' spin on three F, it has 7 F at 2.23 to 2.72 Å, where Al had 6 F at 1.77 Å, and lies 1.1 Å off the site, and one F atom has moved 2.2 Å off its site. At a charge of +2, with four unpaired electrons and 91% of the atoms' spin on four F, it has 8 F at 2.35 to 2.75 Å and 1 Al at 2.75 Å, where Al had 6 F at 1.77 Å, and lies 1.1 Å off the site, and one F atom has moved 2.2 Å off its site. At a charge of +3, with five unpaired electrons and 94% of the atoms' spin on five F, it has 9 F at 2.49 to 2.97 Å, where Al had 6 F at 1.77 Å, and lies 1.1 Å off the site, and 3 F atoms have moved 1.6 to 2.0 Å off their sites.", "The defect's own relaxation in DD-RSH-CAM gained 1.11 eV at +4, 2.97 eV at +3, 1.56 eV at +2, 1.72 eV at +1, 2.51 eV at 0, 0.45 eV at −1 and 0.30 eV at −2. Methods can differ by half an eV or more on such a carrier, even on one structure.", "At a charge of −1 the defect can capture an electron from the conduction-band bottom, which frees 9.14 eV. Its luminescence isn't settled, since its levels aren't, so these numbers are only for information. The atoms then move, by 2.7 amu^½ Å in mass-weighted distance, and give 2.61 eV to phonons, so the emission peaks at 6.52 eV. Of that relaxation, 0.60 eV is the correction for the cell's size, mostly for the ions' polarisation beyond it. The motion and its forces are only those within the cell. By the forces that set off that motion, the phonons' mean energy is 55 meV, and so the Huang–Rhys factor is 48. That makes the band 0.89 eV wide at half its height in the cold, and 1.01 eV at 300 K. The two states' parabolas cross 4.1 eV up, which is the classical barrier to capture without light. Any error in DD-RSH-CAM's gap passes into these energies."]}, "run_times": ["HSE06 single point, with a search for lower states, in our DFT code, 2 runs (64 atoms): 78 to 109 s each on 8 vCPUs (AMD EPYC, Intel Xeon).", "HSE06 relaxation, with a search for lower states, in our DFT code, 15 runs (64 atoms): 71 to 2,459 s each on 8 vCPUs (AMD EPYC, Intel Xeon).", "HSE06 band edges of the host in our DFT code (8 atoms): 6 s on 16 vCPUs (AMD EPYC).", "HSE06 relaxation of the host's own cell in our DFT code (8 atoms): 19 s on 8 vCPUs (AMD EPYC).", "HSE06 band edges of the host in our DFT code (8 atoms): 10 s on 8 vCPUs (AMD EPYC).", "DD-RSH-CAM single point, with a search for lower states, in our DFT code, 2 runs (64 atoms): 136 to 190 s each on 8 vCPUs (AMD EPYC).", "DD-RSH-CAM relaxation, with a search for lower states, in our DFT code, 12 runs (64 atoms): 182 to 6,212 s each on 8 vCPUs (AMD EPYC, Intel Xeon).", "DD-RSH-CAM band edges of the host in our DFT code (8 atoms): 11 s on 16 vCPUs (AMD EPYC).", "DD-RSH-CAM relaxation of the host's own cell in our DFT code (8 atoms): 32 s on 8 vCPUs (AMD EPYC).", "DD-RSH-CAM band edges of the host in our DFT code (8 atoms): 18 s on 8 vCPUs (AMD EPYC)."]}